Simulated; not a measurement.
{"formula": "GdYCBr2", "space_group": "P3m1", "property": "Mössbauer parameters", "of": {"nucleus": "155Gd"}, "method": {"name": "r²SCAN+rVV10", "program": "dft", "known_error": "In our tests its isomer shifts missed 17 measured ones by 0.02 mm/s on average, of a range of 0.7."}, "notes": ["The parameters are for atoms at rest. Velocities are for the γ ray of 86.5 keV. The coupling is eQVzz, for the ground level's tabulated quadrupole moment Q of +1270 mb (Stone, IAEA, INDC(NDS)-0833, 2021).", "The isomer shift is against a source in SmPd₃, from the density at the nucleus by a straight line that is fitted to the measured shifts of 17 sites. Thirteen of those sites are in closely related silicides, and none is in an oxide. In our tests on three metals, Vzz was 0.4 to 1.6 times the measured one.", "Spin–orbit coupling is left out, which can move the gradients at and beside Gd. In our tests it moved some heavy elements' by next to nothing, and Bi's in Bi₂Se₃ by over half.", "The gradients are those of the magnetic state, whose order, uneven filling of the orbitals or slight distortion can give a site a gradient or an asymmetry that the structure's symmetry forbids.", "The remaining notes are on the crystal's structure and ground state.", "r²SCAN+rVV10 can choose the wrong magnetic order, or give one to a crystal that really has none."], "caution": "The crystal's structure or ground state is in some doubt; see the notes after the results.", "values": {"sites": {"Gd": {"isomer_shift_mm_per_s": 0.43, "quadrupole_coupling_mm_per_s": 0.33, "Vzz_1e21_V_per_m2": 0.76, "asymmetry": 0, "Vzz_axis": "along c"}}}, "structure": {"cell": {"a": 3.771, "c": 9.76}, "sites": [["Gd", "1a", 0, 0, 0], ["Y", "1b", "1/3", "2/3", 0.2758], ["C", "1c", "2/3", "1/3", 0.1389], ["Br", "1a", 0, 0, 0.4711], ["Br", "1b", "1/3", "2/3", 0.8002]], "relaxed_in": "r²SCAN+rVV10", "starting_structure": "a calculated one from the Open Quantum Materials Database"}, "ground_state": {"method": "r²SCAN+rVV10", "program": "dft", "energy_above_hull_meV_per_atom": 8, "magnetic_order": "ferromagnetic", "kind_of_order_is_decided_in_this_method": false}, "notes_on_the_results": {"notes": ["No hyperfine field is given, since in our tests at Eu and Gd its contact part was 3 to 8 times the whole measured field.", "The remaining notes are on the crystal's structure and ground state.", "The magnetic order is undecided, since the lowest states are too close to rank with confidence.", "The gap depends on the order: in r²SCAN+rVV10 and on the same k-points, another state, with opposed spins and no net moment, has a gap that is 0.06 eV wider.", "At its size, the gap in r²SCAN+rVV10 is typically 20 to 40% too narrow, by our tests, and can be under half the real one."]}, "run_times": {"this_property": ["r²SCAN+rVV10 single point with electric field gradients (5 atoms, 576 k-points, spin-polarised): 1.8 min on 4 vCPUs (Intel Xeon)."]}}